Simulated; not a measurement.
{"formula": "SrB2S4", "space_group": "Cc", "property": "band gap under pressure", "method": {"name": "r²SCAN, from cells of slightly less and more volume with the shape and atoms relaxed, at 0 K", "program": "dft", "known_error": "In our tests of r²SCAN on nine mostly stiff crystals without moments, the gap's dE/d ln V was on average 1.0 eV from the measured one and its dE/dP 7 meV per GPa, though a soft crystal's error per GPa can be many times that."}, "notes": ["The remaining notes are on the crystal's structure and ground state.", "The gap in r²SCAN is typically 20 to 30% too narrow, by our tests."], "values": {"gap_slope_with_pressure_meV_per_GPa": -42.9, "gap_slope_with_log_volume_eV": 1.48, "least_direct_gap_slope_with_log_volume_eV": 1.93, "hydrostatic_bulk_modulus_GPa": 34.5}, "structure": {"cell": {"a": 6.527, "b": 15.274, "c": 6.018, "beta": 109.6}, "sites": [["Sr", "4a", 0, 0.157, 0], ["B", "4a", 0.0759, 0.4813, 0.8921], ["B", "4a", 0.3023, 0.1357, 0.5715], ["S", "4a", 0.0993, 0.2189, 0.5142], ["S", "4a", 0.2606, 0.4921, 0.7073], ["S", "4a", 0.3189, 0.0555, 0.7965], ["S", "4a", 0.4671, 0.1373, 0.381]], "relaxed_in": "r²SCAN", "starting_structure": "a guess, made by putting other elements into another crystal's structure, and relaxing or resizing it with learned potentials"}, "ground_state": {"method": "r²SCAN", "program": "dft", "energy_above_hull_meV_per_atom": 9, "band_gap_eV": 3.02, "magnetic_order": "none"}, "notes_on_the_results": {"notes": ["With 2% less and more volume (steps of 0.02 in ln V), and the shape and atoms relaxed, the pressure changes by +0.73 and −0.65 GPa, which is a bulk modulus of 34.5 GPa. Each 1% of volume changes a by 0.41%, b by 0.32% and c by 0.15%, and the angles too.", "The r²SCAN gap changes by −30 meV when squeezed and by +29 meV when stretched, so dE/d ln V is 1.48 eV and dE/dP is −42.9 meV per GPa.", "The least direct gap changes by −40 meV when squeezed and by +37 meV when stretched, so its dE/d ln V is 1.93 eV and its dE/dP is −55.8 meV per GPa.", "The remaining notes are on the crystal's structure and ground state.", "The crystal lies 9 meV per atom above another structure of this formula, a measured one (COD 4027828) in space group P2_1/c."]}, "run_times": {"this_property": ["r²SCAN relaxation in a fixed cell, 9 runs (14 atoms, 135 k-points): from 15 s (5 steps) to 43 s (6 steps) on 16 vCPUs, summing to 4.0 min.", "r²SCAN single point with band energies (14 atoms, 40 k-points, bands at 45 k-points): 26 s on 4 vCPUs (Intel Xeon).", "r²SCAN single point with band energies, 2 runs (14 atoms, 40 k-points, bands at 66 k-points): 17 to 26 s each on 16 vCPUs (Intel Xeon).", "Together these used 76 vCPU-minutes."]}}